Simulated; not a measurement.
{"formula": "C6H4Br2S", "space_group": "P2_1/c", "property": "effective masses", "method": {"name": "r²SCAN+rVV10 without spin–orbit coupling or phonons, as the bare bands' conductivity masses, averaged over each edge's carriers at 300 K", "program": "The DFT code and BoltzTraP2 26.3.1", "known_error": "We have no test on crystals of molecules or on bands as narrow as its electrons', whose masses depend strongly on the functional, and whose real carriers often hop as small polarons."}, "notes": ["A carrier's mass is the harmonic mean over directions.", "The distance to the next band is the least at one k-point, among the states within 0.1 eV of the edge.", "Values are capped at 50 mₑ. A heavier mass is only rough, and the interpolation's noise can make it far too light.", "Coordinates of k are in the reciprocal axes of the conventional cell.", "The remaining notes are on the crystal's structure and ground state.", "In a crystal of molecules, the gap in r²SCAN+rVV10 was typically 35 to 45% narrower than by G₀W₀ in our tests."], "structure": {"cell": {"a": 9.603, "b": 7.061, "c": 11.358, "beta": 109.79}, "sites": [["C", "4e", 0.0489, 0.1927, 0.4292], ["C", "4e", 0.0977, 0.7461, 0.0776], ["C", "4e", 0.1755, 0.2466, 0.0229], ["C", "4e", 0.2296, 0.7061, 0.1635], ["C", "4e", 0.2813, 0.0741, 0.4056], ["C", "4e", 0.3075, 0.1871, 0.5089], ["H", "4e", 0.101, 0.6642, 0.5006], ["H", "4e", 0.171, 0.1584, 0.0995], ["H", "4e", 0.361, 0.0051, 0.3719], ["H", "4e", 0.417, 0.2212, 0.5725], ["S", "4e", 0.0965, 0.0488, 0.3248], ["Br", "4e", 0.2573, 0.5508, 0.3042], ["Br", "4e", 0.4063, 0.6907, 0.6526]], "relaxed_in": "r²SCAN+rVV10", "starting_structure": "a measured one from the Crystallography Open Database"}, "values": {"electron_mass_mₑ": 6.6, "electron_masses_by_direction_mₑ": {"along b": 3.4, "at 7° from [10−1]": 9.4, "at 3° from [101]": 20}, "electron_density_of_states_mass_mₑ": 8.4, "effective_density_of_conduction_states_at_300_K_per_cm3": 6.1e+20, "conduction_bottom_at": "near k = (0.5, 0.08, 0)", "distance_to_the_next_conduction_band_eV": 0.0, "hole_mass_mₑ": 2.6, "hole_masses_by_direction_mₑ": {"along a": 1.1, "along b": 4.1, "normal to the ab plane": "over 50"}, "hole_density_of_states_mass_mₑ": 5.0, "effective_density_of_valence_states_at_300_K_per_cm3": 2.8e+20, "valence_top_at": "near k = (0.5, 0.08, 0)", "distance_to_the_next_valence_band_eV": 0.0}, "ground_state": {"method": "r²SCAN+rVV10", "program": "dft", "energy_above_hull_meV_per_atom": 248, "magnetic_order": "none"}, "notes_on_the_results": {"notes": ["Holes, whose edge lies at a point near k = (0.5, 0.08, 0): 1.11 mₑ along a, 4.07 along b and 51 normal to the ab plane, with a harmonic mean of 2.58. Their density-of-states mass, with all bands and valleys, is 4.96 mₑ. At the edge's own wavevector, the next band lies 0.04 eV lower. Among the states within 0.1 eV of the edge, that vertical distance falls to zero."]}, "run_times": {"this_property": ["r²SCAN+rVV10 single point with band energies, 7 runs (52 atoms, 18 k-points): from 7 s (bands at 2 k-points) to 53 s (bands at 320 k-points) on 16 vCPUs (AMD EPYC), summing to 3.4 min.", "BoltzTraP2, band interpolation and Boltzmann transport (52 atoms, 8 bands, 455 irreducible k-points): 12 s on 4 vCPUs (AMD EPYC).", "Together these used 54 vCPU-minutes."]}}